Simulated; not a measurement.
{"material": "amorphous SiO₂/largely crystalline HfO₂ with an oxide layer of 75% Dy and 25% Ta", "family": "dipole layers between amorphous silica and largely crystalline hafnia", "design": {"dopant": "Dy", "codopant": "Ta", "share": 25}, "added_cations_1e14_per_cm2": {"Dy": 5.44, "Ta": 1.81}, "method": "Learned potentials made this structure. NEP89 quenched the two films, and PET-MAD relaxed them, and then, with every mass set to 25 u, melted the middle of the stack at 5000 K, held it at 3200 K for 4.5 ps, cooled it to 1400 K in 9 ps and then to 100 K, and relaxed it. r²SCAN in our DFT code at 500 eV (PAW, Γ point, dipole correction) then relaxed it for up to 12 steps, towards 0.12 eV/Å. Atoms tagged 0 stayed where the potentials put them, and those tagged 2 moved as one body. The undoped stacks' and crystalline oxides' values were calculated beforehand in our DFT code, with the same PAW files. A threshold shift is the vacuum step of a blank, which is the same stack with a layer of HfO₂, less this stack's. The learned potential is poor for open 4f shells, so it melted Y in place of Dy, and only the DFT relaxation tells the two apart. There Dy is trivalent, with its 4f electrons held in the core, so their levels are left out of the gap.", "check_against_measurements": "This method missed its check: for six elements, differences between mean shifts were 0.32 V off, where 0.25 was allowed and predicting no change gives 0.44. That supports a large change's direction, and not its size. The other quantities are unchecked. Measured with Dy alone, in other stacks: about −0.25 V from a 1 nm cap, of which an unknown share reached the interface (Van Elshocht et al., Journal of Vacuum Science and Technology B 27, 209, 2009).", "limits": "There is no silicon channel, gate metal or fixed charge, and the layer was put at the interface by hand. The potentials have no explicit long-range electrostatics. PET-MAD's energies favour large dipoles more than r²SCAN's do, so it probably exaggerates differences between layers. The slab's free faces can set its gap. The melt's height is fixed by an assumed volume for each oxide, which the added thickness mostly repeats.", "note": "This is one small glass. Its step scatters from glass to glass by 0.6 to 1.2 V, depending on the layer, so only the mean of many is a prediction. A state's shares are as our DFT code divides it among the atoms, and another division would give other shares.", "caution": "Some of these results are doubtful; see the notes after them.", "zero_of_the_shifts": "The blank only adds HfO₂ to HfO₂, which should shift nothing, yet its vacuum step lies 0.26 ± 0.05 V from that of the stack with no layer, for an unknown cause. So the zero of these shifts is unsure by about that much, and those from the blank were mostly more negative than the measured ones.", "threshold_shift_of_all_cells_V": {"mean": -0.302, "standard_error": 0.072, "cells": 127, "mean_from_the_stack_with_no_layer": -0.039}, "r2SCAN": {"vacuum_step_hafnia_less_silica_eV": -1.47, "slab_gap_eV": 3.639, "highest_filled_state_shares": {"Si": 0.04, "O": 0.95, "Hf": 0.0, "Dy": 0.01, "Ta": 0.0}, "lowest_empty_state_shares": {"Si": 0.0, "O": 0.37, "Hf": 0.17, "Dy": 0.01, "Ta": 0.45}, "threshold_shift_V": -0.157, "largest_force_left_eV_per_angstrom": 0.086, "dopants": {"Dy": {"effective_coordination_number": 5.32, "oxygen_bond_angstrom": 2.252, "share_of_its_oxygens_on_Si": 0.5, "share_of_its_oxygens_on_Hf": 0.53}, "Ta": {"effective_coordination_number": 4.85, "oxygen_bond_angstrom": 1.946, "share_of_its_oxygens_on_Si": 0.18, "share_of_its_oxygens_on_Hf": 0.73}}, "Si_O_Si_bridges": 41, "oxygens_on_one_Si": 14, "O_O_bonds": 0}, "structure_from_the_learned_potentials": {"cell_angstrom": [10.5, 10.5, 29.0], "elements": "Si Si O O Si O O Si O Si Si Si O O O O Si Si O O O O Si O O O O O Si O Si O O O O O Si O Si O Si O O O O O O O O O Si O Si Si Si Si O Si O O O O O Si Si O O O O O O Si O O O O O O Hf O O O O O Hf O O Hf O Hf O O Hf O O O Hf Hf O Hf Hf O O Hf O O O O Hf Hf O Hf Hf Hf O O O O Hf O O O O O O O Hf O Hf Hf O O Hf O O O O Hf Hf Hf O Hf O O O Dy Dy O Dy O Dy O O O O Ta Ta Dy O O O Dy O O O O", "tags": "1001111011100101110100101010010110101001110001111110100011100001001110101122122121122222211111211212222112122221212111122211111121222121212111221111111111111111111111", "positions_angstrom": [[7.72, 0.288, 12.234], [10.06, 7.42, 6.236], [2.42, 7.739, 7.375], [3.42, 8.181, 9.822], [9.742, 2.898, 10.269], [0.641, 3.337, 9.45], [7.077, 6.079, 10.185], [6.4, 3.985, 6.783], [6.804, 0.688, 10.946], [6.834, 8.354, 13.924], [8.238, 3.11, 13.705], [7.18, 6.887, 5.93], [9.618, 8.591, 7.288], [7.253, 7.103, 12.835], [2.889, 2.609, 8.299], [0.54, 9.542, 9.897], [3.742, 8.132, 11.441], [7.527, 4.607, 9.572], [6.654, 5.325, 5.84], [3.099, 6.93, 12.349], [2.307, 5.9, 5.579], [6.117, 7.909, 5.199], [5.172, 3.848, 11.028], [0.992, 3.598, 6.773], [4.017, 4.282, 9.979], [8.722, 7.001, 5.37], [0.996, 6.323, 13.883], [6.251, 1.048, 8.346], [8.091, 9.01, 7.653], [4.579, 2.785, 12.042], [3.432, 8.661, 8.225], [2.108, 1.311, 13.332], [1.142, 9.443, 18.886], [0.709, 1.144, 8.22], [6.502, 3.514, 10.224], [4.889, 4.062, 7.352], [2.456, 5.929, 13.502], [2.571, 5.163, 8.053], [4.986, 8.916, 5.824], [0.861, 9.585, 12.562], [1.568, 0.139, 9.231], [2.244, 0.936, 10.429], [0.806, 8.001, 5.332], [0.138, 6.085, 6.997], [6.625, 2.439, 6.202], [3.416, 5.673, 14.924], [8.724, 1.794, 9.549], [8.126, 1.609, 13.078], [10.385, 2.563, 11.685], [8.991, 4.336, 10.117], [6.344, 6.573, 11.555], [2.778, 10.134, 8.218], [2.227, 10.158, 13.176], [1.266, 2.675, 8.108], [3.678, 4.028, 8.419], [6.469, 0.862, 6.722], [5.523, 5.191, 12.005], [10.349, 9.154, 11.352], [6.82, 9.774, 13.142], [7.447, 4.266, 7.982], [7.717, 10.283, 6.666], [4.834, 8.659, 7.431], [3.55, 8.438, 5.138], [7.452, 0.728, 9.467], [1.484, 5.181, 6.827], [7.299, 7.582, 7.416], [5.343, 7.802, 11.377], [7.934, 9.689, 9.11], [6.739, 3.263, 14.413], [5.354, 0.035, 5.797], [9.942, 7.628, 11.528], [2.321, 7.546, 5.76], [4.97, 8.223, 19.275], [4.976, 0.359, 19.452], [3.623, 4.312, 23.811], [6.068, 7.807, 23.859], [7.74, 8.258, 20.26], [6.388, 6.055, 22.047], [7.505, 0.807, 22.327], [4.547, 3.234, 15.869], [3.667, 6.052, 21.851], [7.558, 4.148, 16.876], [10.226, 7.502, 19.876], [8.922, 9.554, 21.85], [7.506, 4.306, 22.333], [8.876, 7.807, 23.808], [3.622, 0.808, 23.802], [2.256, 7.804, 22.328], [6.063, 0.802, 23.852], [3.083, 4.491, 16.706], [10.292, 1.044, 19.936], [2.642, 1.028, 20.094], [3.624, 5.792, 19.745], [6.609, 9.072, 17.255], [8.87, 0.809, 23.803], [3.218, 9.035, 17.484], [6.467, 4.738, 18.586], [10.17, 6.055, 23.436], [7.726, 6.192, 18.644], [2.257, 4.306, 22.333], [4.921, 9.553, 23.43], [6.387, 2.557, 22.044], [1.142, 9.556, 22.049], [8.785, 2.396, 19.697], [9.203, 5.704, 15.371], [6.067, 4.302, 23.862], [10.211, 3.911, 19.983], [8.915, 2.56, 21.85], [4.919, 6.053, 23.438], [2.253, 0.807, 22.331], [3.666, 2.563, 21.852], [9.249, 5.68, 19.799], [7.508, 7.804, 22.332], [4.378, 2.346, 19.733], [1.138, 6.054, 22.042], [2.528, 7.627, 20.12], [7.652, 0.68, 20.174], [5.051, 4.367, 20.05], [6.596, 9.487, 19.247], [8.874, 4.312, 23.808], [3.67, 9.552, 21.846], [1.136, 2.555, 22.041], [1.535, 1.222, 16.978], [7.323, 0.832, 16.022], [2.391, 4.373, 20.255], [7.699, 4.161, 20.2], [9.748, 9.58, 19.909], [2.47, 5.956, 17.986], [10.169, 9.554, 23.438], [1.044, 7.341, 18.378], [0.818, 7.803, 23.858], [0.812, 0.807, 23.86], [4.918, 2.555, 23.437], [3.298, 3.091, 18.214], [0.817, 4.303, 23.859], [6.07, 2.618, 18.37], [3.626, 7.806, 23.801], [3.317, 9.534, 19.53], [10.168, 2.556, 23.435], [6.44, 2.587, 16.346], [8.796, 9.746, 18.172], [1.516, 9.756, 16.586], [6.392, 9.554, 22.039], [8.916, 6.057, 21.85], [3.444, 9.51, 12.269], [2.088, 2.67, 11.535], [9.504, 6.309, 13.191], [9.505, 2.737, 17.829], [0.715, 1.852, 15.085], [2.282, 9.763, 14.763], [1.208, 2.486, 18.911], [9.042, 10.094, 11.662], [9.342, 3.008, 14.964], [5.552, 7.935, 14.755], [0.474, 8.077, 16.696], [9.636, 4.44, 16.546], [8.365, 9.827, 16.304], [4.715, 4.039, 13.841], [4.863, 5.644, 17.69], [10.273, 5.632, 17.946], [2.641, 4.408, 12.925], [4.934, 7.784, 16.835], [8.143, 8.486, 14.928], [8.507, 4.398, 12.83], [10.033, 0.005, 15.722], [1.148, 3.898, 16.26]]}, "structure_after_r2SCAN": {"cell_angstrom": [10.5, 10.5, 29.0], "elements": "Si Si O O Si O O Si O Si Si Si O O O O Si Si O O O O Si O O O O O Si O Si O O O O O Si O Si O Si O O O O O O O O O Si O Si Si Si Si O Si O O O O O Si Si O O O O O O Si O O O O O O Hf O O O O O Hf O O Hf O Hf O O Hf O O O Hf Hf O Hf Hf O O Hf O O O O Hf Hf O Hf Hf Hf O O O O Hf O O O O O O O Hf O Hf Hf O O Hf O O O O Hf Hf Hf O Hf O O O Dy Dy O Dy O Dy O O O O Ta Ta Dy O O O Dy O O O O", "tags": "1001111011100101110100101010010110101001110001111110100011100001001110101122122121122222211111211212222112122221212111122211111121222121212111221111111111111111111111", "positions_angstrom": [[7.702, 0.21, 12.179], [10.06, 7.42, 6.236], [2.42, 7.739, 7.375], [3.392, 8.15, 9.798], [9.749, 2.872, 10.281], [0.651, 3.315, 9.463], [7.068, 6.048, 10.102], [6.4, 3.985, 6.783], [6.77, 0.632, 10.915], [6.82, 8.248, 13.806], [8.216, 3.044, 13.599], [7.18, 6.887, 5.93], [9.618, 8.591, 7.288], [7.274, 7.05, 12.704], [2.889, 2.609, 8.299], [0.507, 9.496, 9.829], [3.74, 8.091, 11.402], [7.544, 4.57, 9.561], [6.654, 5.325, 5.84], [3.094, 6.896, 12.308], [2.307, 5.9, 5.579], [6.117, 7.909, 5.199], [5.19, 3.802, 10.989], [0.992, 3.598, 6.773], [4.037, 4.284, 9.963], [8.722, 7.001, 5.37], [0.993, 6.267, 13.847], [6.251, 1.048, 8.346], [8.091, 9.01, 7.653], [4.58, 2.746, 11.993], [3.432, 8.661, 8.225], [2.122, 1.257, 13.253], [1.089, 9.276, 18.732], [0.709, 1.144, 8.22], [6.525, 3.464, 10.201], [4.889, 4.062, 7.352], [2.454, 5.885, 13.451], [2.571, 5.163, 8.053], [4.986, 8.916, 5.824], [0.874, 9.538, 12.461], [1.544, 0.107, 9.212], [2.212, 0.871, 10.429], [0.806, 8.001, 5.332], [0.138, 6.085, 6.997], [6.625, 2.439, 6.202], [3.428, 5.627, 14.861], [8.728, 1.767, 9.562], [8.124, 1.55, 12.97], [10.398, 2.539, 11.695], [9.008, 4.31, 10.104], [6.334, 6.53, 11.464], [2.778, 10.134, 8.218], [2.231, 10.11, 13.086], [1.266, 2.675, 8.108], [3.678, 4.028, 8.419], [6.469, 0.862, 6.722], [5.537, 5.154, 11.942], [10.336, 9.088, 11.285], [6.806, 9.708, 13.099], [7.447, 4.266, 7.982], [7.717, 10.283, 6.666], [4.834, 8.659, 7.431], [3.55, 8.438, 5.138], [7.45, 0.713, 9.457], [1.484, 5.181, 6.827], [7.299, 7.582, 7.416], [5.336, 7.758, 11.3], [7.93, 9.676, 9.107], [6.718, 3.166, 14.305], [5.354, 0.035, 5.797], [9.945, 7.562, 11.476], [2.321, 7.546, 5.76], [4.895, 8.023, 19.071], [4.91, 0.152, 19.244], [3.545, 4.111, 23.619], [5.99, 7.605, 23.667], [7.65, 8.033, 20.072], [6.31, 5.853, 21.854], [7.426, 0.606, 22.134], [4.485, 3.063, 15.706], [3.589, 5.85, 21.658], [7.524, 3.901, 16.738], [10.171, 7.326, 19.709], [8.843, 9.353, 21.658], [7.427, 4.104, 22.14], [8.797, 7.606, 23.615], [3.544, 0.606, 23.61], [2.178, 7.602, 22.136], [5.985, 0.601, 23.659], [3.023, 4.309, 16.563], [10.227, 0.858, 19.787], [2.584, 0.841, 19.908], [3.562, 5.595, 19.564], [6.552, 8.857, 17.064], [8.791, 0.608, 23.611], [3.111, 8.809, 17.305], [6.412, 4.541, 18.404], [10.091, 5.853, 23.244], [7.694, 5.978, 18.418], [2.178, 4.105, 22.141], [4.843, 9.351, 23.238], [6.308, 2.356, 21.852], [1.063, 9.354, 21.856], [8.719, 2.196, 19.514], [9.141, 5.572, 15.297], [5.989, 4.1, 23.67], [10.127, 3.721, 19.84], [8.837, 2.359, 21.658], [4.84, 5.852, 23.246], [2.175, 0.605, 22.139], [3.588, 2.361, 21.66], [9.187, 5.501, 19.621], [7.43, 7.603, 22.14], [4.32, 2.147, 19.548], [1.059, 5.853, 21.849], [2.459, 7.433, 19.945], [7.577, 0.479, 19.991], [4.985, 4.168, 19.873], [6.53, 9.276, 19.052], [8.795, 4.111, 23.616], [3.591, 9.351, 21.654], [1.058, 2.354, 21.849], [1.466, 1.07, 16.86], [7.281, 0.64, 15.879], [2.309, 4.188, 20.059], [7.63, 3.969, 20.012], [9.702, 9.398, 19.749], [2.436, 5.802, 17.798], [10.09, 9.353, 23.245], [0.984, 7.158, 18.202], [0.74, 7.601, 23.666], [0.734, 0.605, 23.668], [4.84, 2.354, 23.245], [3.241, 2.915, 18.047], [0.738, 4.101, 23.666], [6.002, 2.418, 18.188], [3.547, 7.604, 23.608], [3.251, 9.338, 19.347], [10.089, 2.354, 23.243], [6.364, 2.374, 16.177], [8.728, 9.577, 18.029], [1.414, 9.618, 16.459], [6.314, 9.352, 21.846], [8.837, 5.856, 21.658], [3.477, 9.473, 12.226], [2.096, 2.639, 11.501], [9.489, 6.266, 13.164], [9.501, 2.545, 17.679], [0.673, 1.714, 14.954], [2.244, 9.688, 14.665], [1.142, 2.327, 18.786], [9.027, 10.017, 11.619], [9.321, 2.901, 14.84], [5.524, 7.792, 14.587], [0.32, 7.958, 16.577], [9.576, 4.265, 16.425], [8.333, 9.639, 16.168], [4.719, 4.021, 13.77], [4.817, 5.442, 17.512], [10.282, 5.43, 17.825], [2.646, 4.372, 12.867], [4.836, 7.577, 16.648], [8.15, 8.298, 14.783], [8.484, 4.354, 12.757], [9.969, -0.118, 15.572], [1.099, 3.74, 16.094]]}, "notes_on_the_results": {"known_limit": "Where our DFT code holds a lanthanide's 4f shell in the core, it uses pslibrary's PAW files with an added f projector. That projector was set by agreement with VASP, so a repeat in VASP isn't wholly independent. "}, "run_times": ["melt and quench of 2 cells with the learned potential PET-MAD, 64 runs (166 atoms): 2,088 to 6,981 s each on 4 vCPUs (AMD EPYC, Intel Xeon).", "r²SCAN relaxation in our DFT code, 127 runs (166 atoms): 126 to 1,321 s each on 16 vCPUs (AMD EPYC, Intel Xeon).", "HSE06 single point in our DFT code, 4 runs (166 atoms): 553 to 970 s each on 16 vCPUs (AMD EPYC, Intel Xeon)."]}